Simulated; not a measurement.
{"formula": "YZr3", "space_group": "P6_3/mmc", "property": "relaxed structure and formation energy", "method": {"name": "r²SCAN", "program": "dft", "known_error": "On alloys and other crystals with few anions or none in our tests, it missed measured formation enthalpies by 0.05 eV per atom and volumes by 1.5% on average. Its competing phases and elements may have used any of our builds. Put on one zero, their energies agreed within 0.13 meV per atom in nine of ten, but about one magnetic run in fifty ended in another state."}, "notes": ["A learned potential took the relaxation's first steps, and DFT finished it. No distortion of lower symmetry was looked for, except any that an order of spins or orbitals brings, so the crystal may be unstable against one.", "The hull is built from a list of measured and predicted phases of these elements, in the same method. Most of those were relaxed by a learned potential and then loosely by DFT, which in a few left the potential's cell as it was.", "In our tests the cohesive energies of 22 transition metals missed by 0.4 eV per atom on average, and a compound carries its elements' errors in proportion.", "The states at the Fermi level are averaged over about 0.1 eV.", "The formation energy is relative to hcp Y (ferromagnetic in r²SCAN, unlike the real metal; the moments lower that metal by about 40 meV per Y atom) and ω-Zr (lower in r²SCAN than its usual form)."], "structure": {"cell": {"a": 6.698, "c": 5.219}, "sites": [["Y", "2c", "1/3", "2/3", 0.25], ["Zr", "6h", 0.8394, 0.6788, 0.25]], "relaxed_in": "r²SCAN", "before_relaxation": {"source": "a calculated one from the Open Quantum Materials Database", "space_group": "P6_3/mmc", "cell": {"a": 6.644, "c": 5.235}, "sites": [["Y", "2c", "1/3", "2/3", 0.25], ["Zr", "6h", 0.8389, 0.6778, 0.25]]}}, "values": {"formation_energy_eV_per_atom": 0.077, "energy_above_hull_meV_per_atom": 77, "cohesive_energy_eV_per_atom": 5.22, "band_gap_eV": 0.0, "states_at_fermi_level_per_eV_per_atom": 0.68, "unenhanced_sommerfeld_coefficient_mJ_per_K2_per_mol_of_atoms": 1.61, "density_g_per_cm3": 5.94, "volume_Å3_per_atom": 25.34, "magnetic_order": "none", "dimensions_of_bonding": 3, "is_polar": false, "nearest_neighbours_Å": {"Zr–Zr": 3.21, "Y–Zr": 3.29}, "neighbours": {"Y": "12 Zr (6 at 3.29 and 6 at 3.35 Å) [anticuboctahedron]", "Zr": "8 Zr (4 at 3.21, 2 at 3.23 and 2 at 3.47 Å) and 4 Y (2 at 3.29 and 2 at 3.35 Å) [anticuboctahedron]"}, "lowest_mixture_of_other_formulas": [{"formula": "Zr", "share_of_atoms": 0.75}, {"formula": "Y", "share_of_atoms": 0.25}], "energy_above_that_mixture_meV_per_atom": 77}, "notes_on_the_results": {"notes": ["Another structure of this formula, one from OQMD in space group Pmmn, is level with the crystal, and has nearly the same volume.", "The relaxed crystal is itself among the listed phases, one built by analogy with a form of TmZr₃.", "No lower state came from starting with parallel spins."]}, "run_times": {"relaxation_and_ground_state": ["The learned potential PET-MAD, first guess at the structure, which DFT may not use (8 atoms): 11 s on 4 vCPUs (AMD EPYC).", "r²SCAN single point, 5 runs (8 atoms): from 7 s (189 k-points, light settings) to 15 s (640 k-points) on 4 vCPUs (AMD EPYC), summing to 57 s.", "r²SCAN relaxation (8 atoms, 252 k-points, 4 steps): 13 s on 4 vCPUs (AMD EPYC).", "r²SCAN single point with band energies (8 atoms, 288 k-points, bands at 116 k-points): 17 s on 4 vCPUs (AMD EPYC).", "Together these used 6.5 vCPU-minutes."]}}